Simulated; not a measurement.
{"formula": "Cs2Mg3F8", "space_group": "C2/m", "property": "relaxed structure and formation energy", "method": {"name": "r²SCAN", "program": "dft", "known_error": "On oxides and halides in our tests, it missed measured formation enthalpies by 0.07 eV per atom and volumes by 1% on average. Its competing phases and elements may have used any of our builds. Put on one zero, their energies agreed within 0.13 meV per atom in nine of ten, but about one magnetic run in fifty ended in another state."}, "notes": ["A learned potential took the relaxation's first steps, and DFT finished it. No distortion of lower symmetry was looked for, except any that an order of spins or orbitals brings, so the crystal may be unstable against one.", "The hull is built from a list of measured and predicted phases of these elements, in the same method. Most of those were relaxed by a learned potential and then loosely by DFT, which in a few left the potential's cell as it was.", "A label such as Mg1 counts that element's sites, in the structure's order.", "The formation energy is relative to bcc Cs, hcp Mg and F₂ molecules.", "Our list of phases has no other structure of this formula, so none was compared.", "The gap of a halide in r²SCAN is typically 25 to 35% too narrow, by our tests."], "structure": {"cell": {"a": 13.899, "b": 6.264, "c": 5.337, "beta": 108.28}, "sites": [["Cs", "4i", 0.2745, 0, 0.8171], ["Mg", "2a", 0, 0, 0], ["Mg", "4h", 0, 0.2581, 0.5], ["F", "4i", 0.0781, 0, 0.3952], ["F", "4i", 0.4104, 0, 0.5202], ["F", "8j", 0.0771, 0.2158, 0.8748]], "relaxed_in": "r²SCAN", "before_relaxation": {"source": "a calculated one from the Alexandria database", "space_group": "C2/m", "cell": {"a": 14.026, "b": 6.365, "c": 5.439, "beta": 108.6}, "sites": [["Cs", "4i", 0.2768, 0, 0.8155], ["Mg", "2a", 0, 0, 0], ["Mg", "4h", 0, 0.259, 0.5], ["F", "4i", 0.0788, 0, 0.3952], ["F", "4i", 0.4098, 0, 0.5188], ["F", "8j", 0.0777, 0.2145, 0.8748]]}}, "values": {"formation_energy_eV_per_atom": -3.534, "energy_above_hull_meV_per_atom": 46, "cohesive_energy_eV_per_atom": 4.57, "band_gap_eV": 6.75, "gap_is_direct": false, "least_direct_gap_eV": 6.91, "density_g_per_cm3": 3.69, "volume_Å3_per_atom": 16.97, "magnetic_order": "none", "dimensions_of_bonding": 3, "is_polar": false, "nearest_neighbours_Å": {"Mg–F": 1.97, "Cs–F": 2.82}, "neighbours": {"Cs": "6 F at 2.82 to 3.16 Å [1 more F at 3.63 Å]", "Mg1": "6 F (4 at 1.97 and 2 at 2.05 Å) [MgF₆ octahedron, angles 80 to 100°]", "Mg2": "6 F (2 at 1.97, 2 at 1.99 and 2 at 2.12 Å) [MgF₆ octahedron, angles 78 to 101°]", "F1": "3 Mg (1 at 2.05 and 2 at 2.12 Å) and 1 Cs at 2.94 Å", "F2": "2 Mg at 1.99 Å (99° apart) and 1 Cs at 2.82 Å", "F3": "2 Mg at 1.97 Å (105° apart) and 2 Cs at 2.83 and 3.16 Å"}, "shortest_distances_of_other_pairs_Å": {"Mg–Mg": 3.03, "Cs–Cs": 3.86, "Cs–Mg": 4.0}, "lowest_mixture_of_other_formulas": [{"formula": "Cs7Mg6F19", "space_group": "C2/m", "share_of_atoms": 0.703, "formation_energy_eV_per_atom": -3.472, "structure_is_by_analogy": true}, {"formula": "MgF2", "space_group": "P4_2/mnm", "share_of_atoms": 0.297, "formation_energy_eV_per_atom": -3.835, "structure_is_from": "the Materials Project"}], "energy_above_that_mixture_meV_per_atom": 46}, "notes_on_the_results": {"notes": ["Through its 6 F, each Mg shares edges with 4 Mg. That count leaves out Cs.", "The relaxed crystal is itself among the listed phases, one from Alexandria.", "No moments survive from a start with parallel spins.", "The band gap is indirect, from a point near k = (0, 0.45, 0) to Γ. The least direct gap lies at a point near k = (0, 0.01, 0). Here k is in the reciprocal axes of the conventional cell."]}, "run_times": {"relaxation_and_ground_state": ["The learned potential PET-MAD, first guess at the structure, which DFT may not use (13 atoms): 11 s on 4 vCPUs (AMD EPYC).", "r²SCAN single point, 2 runs (13 atoms): 9 s (160 k-points) and 19 s (48 k-points, spin-polarised) on 4 vCPUs.", "r²SCAN relaxation (13 atoms, 48 k-points, 4 steps): 6 s on 16 vCPUs (Intel Xeon).", "r²SCAN single point with band energies (13 atoms, 48 k-points, bands at 88 k-points): 8 s on 16 vCPUs (Intel Xeon).", "r²SCAN single point with band energies, 2 runs (13 atoms, 48 k-points): 11 s (bands at 15 k-points) and 14 s (bands at 14 k-points) on 4 vCPUs (Intel Xeon).", "Together these used 8.0 vCPU-minutes."]}}